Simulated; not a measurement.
{"formula": "Sc3Co2Zn9", "space_group": "Immm", "property": "Bader charges", "method": {"name": "r²SCAN, with Bader's analysis of the density", "program": "our DFT code", "known_error": "In our tests on over 100 crystals, our DFT code's and VASP's mean charges of an element differed by 0.01 e in the median, and by about 0.3 e at most, in perchlorates, where our DFT code's match a calculation with all the electrons."}, "notes": ["Sites are numbered by element in the order of the structure's list, and are given only where an element's atoms differ by 0.05 e or more.", "A Bader charge is not an oxidation state: in a salt it's usually smaller, and in an alloy it also counts how the atoms share the space.", "Our own script averages the atoms' charges, and gives any maximum of the density on a bond between two like atoms of a non-metal or metalloid to those atoms.", "Electrons between the atoms, as in an electride, count as an atom's unless the density has a maximum there.", "The remaining notes are on the crystal's structure and ground state.", "r²SCAN puts the magnetic metals Cr, Fe and Co too low in energy beside many of their compounds, so one that has been made can seem unstable, most of all where that element is among its competing phases.", "r²SCAN can give a metal moments that are too large, or that the real one lacks, and can choose the wrong order."], "structure": {"cell": {"a": 4.195, "b": 8.865, "c": 11.592}, "sites": [["Sc", "2a", 0, 0, 0], ["Sc", "4i", 0, 0, 0.3064], ["Co", "4h", 0, 0.1677, 0.5], ["Zn", "2d", 0.5, 0, 0.5], ["Zn", "8l", 0, 0.2768, 0.1267], ["Zn", "8l", 0, 0.362, 0.3457]], "relaxed_in": "r²SCAN", "starting_structure": "a calculated one from the Alexandria database"}, "values": {"mean_charges_e": {"Sc": 1.55, "Co": -0.47, "Zn": -0.41}, "charges_of_unlike_sites_e": {"Zn1": -0.22, "Zn2": -0.37, "Zn3": -0.5}, "mean_basin_volumes_Å3": {"Sc": 11.8, "Co": 14.7, "Zn": 16.7}}, "ground_state": {"method": "r²SCAN", "program": "our DFT code", "energy_above_hull_meV_per_atom": 57, "magnetic_order": "antiferromagnetic"}, "run_times": {"this_property": ["Our DFT code, r²SCAN single point with Bader charges (28 atoms, 288 k-points, spin-polarised): 5.4 min on 16 vCPUs (AMD EPYC)."]}}